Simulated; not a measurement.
{"formula": "Y3Mg3Cu2Au", "space_group": "P-62m", "property": "Bader charges", "method": {"name": "r²SCAN, with Bader's analysis of the density", "program": "our DFT code", "known_error": "In our tests on over 100 crystals, our DFT code's and VASP's mean charges of an element differed by 0.01 e in the median, and by about 0.3 e at most, in perchlorates, where our DFT code's match a calculation with all the electrons."}, "notes": ["A Bader charge is not an oxidation state: in a salt it's usually smaller, and in an alloy it also counts how the atoms share the space.", "Our own script averages the atoms' charges, and gives any maximum of the density on a bond between two like atoms of a non-metal or metalloid to those atoms.", "Electrons between the atoms, as in an electride, count as an atom's unless the density has a maximum there.", "The values leave out spin–orbit coupling."], "structure": {"cell": {"a": 7.458, "c": 4.083}, "sites": [["Y", "3f", 0.4145, 0, 0], ["Mg", "3g", 0.7524, 0, 0.5], ["Cu", "2d", "1/3", "2/3", 0.5], ["Au", "1a", 0, 0, 0]], "relaxed_in": "r²SCAN", "starting_structure": "a calculated one from the Open Quantum Materials Database"}, "values": {"mean_charges_e": {"Y": 1.52, "Mg": 1.3, "Cu": -2.56, "Au": -3.37}, "mean_basin_volumes_Å3": {"Y": 18.3, "Mg": 8.5, "Cu": 35.9, "Au": 44.5}}, "ground_state": {"method": "r²SCAN", "program": "our DFT code", "energy_above_hull_meV_per_atom": 20, "magnetic_order": "none"}, "run_times": {"this_property": ["Our DFT code, r²SCAN single point with Bader charges (9 atoms, 588 k-points): 34 s on 4 vCPUs (AMD EPYC)."]}}